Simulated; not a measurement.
{"formula": "Ba3ThSe7", "space_group": "Imm2", "property": "the band gap in LAK, TASK, mTASK or HLE17, semilocal stand-ins for a hybrid", "method": {"name": "a meta-GGA made for gaps, starting from the crystal as relaxed in r²SCAN+rVV10", "program": "VASP 6.6.1", "settings": {"functional": "mTASK"}, "run_in": "mTASK", "in_general": "Each meta-GGA is self-consistent on the ground state's structure and magnetic order, without spin–orbit coupling. Against measured gaps, our mean signed errors for s–p semiconductors and for insulators over 4.5 eV were: TASK +0.1 and −0.5 eV, mTASK +0.4 and +0.5, LAK −0.2 and −2.4, HLE17 −0.3 and −1.7, and r²SCAN −0.6 and −2.5. All were low for oxides with empty d shells, and TASK averaged −0.7 in oxides and fluorides. VASP gives the levels, and our own scripts find the band edges. Any check in GPAW calls Libxc through a wrapper of our own for LAK and HLE17, and makes some of its PAW files afresh."}, "values": {"band_gap_in_mTASK_in_eV": 1.86, "excess_of_the_least_direct_gap_over_the_band_gap_in_mTASK_in_eV": 0}, "structure": {"cell": {"a": 5.825, "b": 12.484, "c": 9.534}, "sites": [["Ba", "2a", 0, 0, 0], ["Ba", "4d", 0, 0.2605, 0.2917], ["Th", "2b", 0, 0.5, 0.9072], ["Se", "2a", 0, 0, 0.3493], ["Se", "4c", 0.2955, 0, 0.699], ["Se", "4d", 0, 0.2664, 0.9479], ["Se", "4d", 0, 0.4046, 0.6113]], "relaxed_in": "r²SCAN+rVV10", "starting_structure": "a calculated one from the Materials Project"}, "notes_on_the_results": {"notes": ["Band gap in mTASK, by VASP, on the structure that r²SCAN+rVV10 gave: 1.86 eV, direct, at a point near k = (0.5, 0, 0). Here k is in the reciprocal axes of the conventional cell.", "Band gap in r²SCAN+rVV10 itself, by our DFT code in the ground state: 1.18 eV, indirect, from a point near k = (0.51, 0, 0) to the zone-boundary point k = (0.5, 0.5, 0)."]}, "run_times": {"this_calculation": ["VASP, mTASK ground state and band-edge search (11 atoms, 32 k-points): 5.4 min on 16 vCPUs (AMD EPYC)."]}}